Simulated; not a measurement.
{"formula": "Mg2FeRuGe2", "space_group": "Ibam", "property": "Bader charges", "method": {"name": "r²SCAN, with Bader's analysis of the density", "program": "our DFT code", "known_error": "In our tests on over 100 crystals, our DFT code's and VASP's mean charges of an element differed by 0.01 e in the median, and by about 0.3 e at most, in perchlorates, where our DFT code's match a calculation with all the electrons."}, "notes": ["A Bader charge is not an oxidation state: in a salt it's usually smaller, and in an alloy it also counts how the atoms share the space.", "Our own script averages the atoms' charges, and gives any maximum of the density on a bond between two like atoms of a non-metal or metalloid to those atoms.", "Electrons between the atoms, as in an electride, count as an atom's unless the density has a maximum there.", "The remaining notes are on the crystal's structure and ground state.", "r²SCAN puts the magnetic metals Cr, Fe and Co too low in energy beside many of their compounds, so one that has been made can seem unstable, most of all where that element is among its competing phases.", "r²SCAN can give a metal moments that are too large, or that the real one lacks, and can choose the wrong order."], "caution": "The crystal's structure or ground state is in some doubt; see the notes after the results.", "structure": {"cell": {"a": 5.492, "b": 12.565, "c": 5.798}, "sites": [["Mg", "8j", 0.2476, 0.3381, 0], ["Fe", "4a", 0, 0, 0.25], ["Ru", "4b", 0.5, 0, 0.25], ["Ge", "8j", 0.2495, 0.1184, 0]], "relaxed_in": "r²SCAN", "starting_structure": "a calculated one from the Alexandria database"}, "values": {"mean_charges_e": {"Mg": 1.59, "Fe": 0.03, "Ru": -0.89, "Ge": -1.16}, "mean_basin_volumes_Å3": {"Mg": 6.4, "Fe": 14.0, "Ru": 19.7, "Ge": 26.8}}, "ground_state": {"method": "r²SCAN", "program": "our DFT code", "energy_above_hull_meV_per_atom": 45, "magnetic_order": "antiferromagnetic"}, "notes_on_the_results": {"notes": ["The remaining notes are on the crystal's structure and ground state.", "Against the structure on which the magnetic orders were first compared, the lowest one's relaxation strains the crystal by up to 1.3% and shifts atoms by up to 0.04 Å."]}, "run_times": {"this_property": ["Our DFT code, r²SCAN single point with Bader charges (12 atoms, 480 k-points, spin-polarised): 90 s on 16 vCPUs (AMD EPYC)."]}}